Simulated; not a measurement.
{"title": "Selective deposition: binding and first reactions of MeSO₃H [methanesulfonic acid] on amorphous Al₂O₃ with 7.2 OH per nm²", "notation": "A star marks what is bound to the surface.", "series": [{"series": "Selective deposition: MeSO₃H [methanesulfonic acid] on each surface", "what_changes": "the surface"}, {"series": "Selective deposition: each inhibitor on amorphous Al₂O₃ with 7.2 OH per nm²", "what_changes": "the inhibitor"}], "method": {"slab": "The slab was cut from a glass that the learned potential PET-MAD-S 1.6 quenched from the melt, and that r²SCAN+rVV10 relaxed to zero stress. Its lower part is held, and carries three split water molecules. That potential placed the water, and annealed the slab, and r²SCAN+rVV10 then chose among several forms. For this record DFT relaxed all but the 52 held atoms of the slab's 111 (Al₃₆H₁₄O₆₁), in a periodic cell of 10.36 by 10.70 Å at 90° (1.11 nm²) that is 30 Å high.", "dft": "Plane-wave PAW DFT in our DFT code, with a cutoff of 540 eV (around which the plane waves fade out), the Γ point alone, Gaussian smearing of 0.01 eV and a dipole correction. Each gas is one molecule in a box, at the same cutoff. Structures were converged on r²SCAN+rVV10's own forces, to 0.03 eV/Å unless a doubt says otherwise, by our optimiser, in which a learned potential only chooses the next point. Each energy is then a single point with a search for lower electronic states, magnetic ones included. The values in HSE06-D3(BJ), optB88-vdW, rev-vdW-DF2 and ωB97M-V are such single points on r²SCAN+rVV10's structures, and not those methods' own minima or saddles. VASP 6.6.1 repeated r²SCAN+rVV10's single points, with its own PAW datasets and a cutoff of 600 eV.", "search_for_poses": "Poses of the whole molecule were proposed by the learned potential PET-MAD-S 1.6.0 and another learned potential, from 240 starts and by brief heating. DFT relaxed 7 of the lowest. The bound state is the lowest that stayed whole, of those and of the reactions' own starts, and a lower one may exist.", "search_for_reactions": "The sorts of reaction were chosen by rule, from the molecule's groups and the face's sites. Each was searched with the potential PET-MAD (PET-MAD-S 1.6, learned from r²SCAN without spin), with D3(BJ) added, from many docked starts at a few sites of each kind and from the lowest poses, by climbing from half-made bonds and by driving them. A second search with a learned potential proposed further paths. DFT followed the likeliest paths of the likeliest sorts, going by their tops and by how firmly their products are held. A product is its own path's, and a lower one may lie at another site. A saddle has a negative curvature in DFT, and was followed down on both sides. No barrier was searched for between the gas, the bound state and a path's own start, unless its outcome or doubts say so. A lower path, or another reaction altogether, may exist.", "warnings": "The optimiser's points go through the program's interface for dynamics, which can warn of a trajectory's energy whenever the search jumps to an unrelated structure. A real change of electronic state at a given structure shows against its single point, and is then listed as a doubt.", "states": "All of these are r²SCAN+rVV10's, unless a key names another method. An atom's number is its place in the cell, and a bonded neighbour is any atom within about 1.3 times the sum of the covalent radii, which at a saddle can be a mere contact. Energies count from the surface before the step, with any arriving gas far away. An imaginary wavenumber is from DFT's curvature along a direction that the optimiser's model gave, so its size is a lower limit. A slab's gap and edges are those of the whole thin slab at its k-points, surface states and underside included, so they aren't the material's own. Where a molecule has no bound empty level, its LUMO is a state of its box. The dipole is the whole cell's, and is positive where its positive end is on top. Lists of vibrations hold the other atoms still, and so can give a smaller imaginary one. Positions are those of the molecule and the atoms that hold it, with the vacuum along +z."}, "known_errors": ["This method's transition states missed our check against measurements: r²SCAN+rVV10 put 18 of 19, mostly of small molecules on silicon and metals, lower against the gas than experiments do, and was off by 0.38 eV on average (76% of their mean size, or 3.7 decades in a rate at 250 °C), and rev-vdW-DF2 by 0.30 eV (59%). A second check judged r²SCAN+rVV10's mean errors by pass marks that we fixed beforehand. Its measurements are mostly of small molecules, and its desorptions mostly of weakly bound ones, near 200 K. The 55 free-energy barriers to desorption from metals were 22% off, mostly too high, which passes, but is no better than guessing one value for all (rev-vdW-DF2 was 30% off, mostly too low, and misses). Without Au and Ag r²SCAN+rVV10's error is 32%, which would miss. The 31 on bare oxides and graphite were 18% off, which passes (rev-vdW-DF2 was 29% off, and misses). The 20 prefactors of desorption were 1.5 decades off, mostly too high, which only just passes, but is no better than guessing one value for all. The 16 free-energy barriers to a first reaction on metals were 26% off, mostly too low, which misses (rev-vdW-DF2 was 26% off, mostly too low, and misses). The 14 free-energy barriers to a layer's decomposition on metals were 51% off, mostly too high, which misses, and is no better than guessing one value for all (rev-vdW-DF2 was 50% off, and misses). The worst was four times too high, in a perfect layer that left its fragments no free site, and 3 more layers gave no value. The 10 chances that a precursor reacts at a collision were 4.2 decades off, too high in 8, which misses, and is no better than guessing one value for all (rev-vdW-DF2 was 4.0 decades off, too high in 8, and misses). About half of those references are our estimates from the dose that saturates a face, whereas the calculation is for its best site. The 12 chances that H₂ or CH₄ reacts at a collision with a metal were 1.6 decades off, too high in 12, which passes (rev-vdW-DF2 was 1.0 decades off, too high in 10, and passes). The 43 full layers' densities were 27% off, which misses. On metals the outcome was right for 42 of 43 molecules that react on heating, and 18 of 27 that leave whole, which misses. Another 5 of its slowest cases hadn't ended. No rate was checked for a precursor of Mo, Ru or Hf, on a native oxide, or for any precursor on a layer.", "In r²SCAN+rVV10, 39 bound states moved by 0.02 eV on average (1% of the binding), and by 0.2 eV at most. The tops of 34 fastest reactions moved by 0.11 eV (11% of the barrier): four were lower by 0.1 to 0.5 eV, and three were higher, the worst by 0.8 and 1.2 eV. Once a slower reaction's top fell by 0.5 eV, which made it the fastest. Both searches share their potentials and their rules for sites, so they can miss the same path.", "Outside the rates, energies are electronic ones, extrapolated to no smearing, with no zero-point, thermal or entropy terms and no spin–orbit coupling. They hold for this slab and coverage, and the slab's size wasn't varied for this case.", "The face is one ideal slab, without steps, defects or impurities other than any that its description names, and it carries one such molecule in each cell.", "These are calculated steps on ideal slabs, and no forecast of whether or where a film grows, even where the methods agree. A rule that we built on such steps called 22 of 50 published cases of selective deposition rightly (44%), where always saying “no selectivity” gets 25.", "The Al₂O₃ slab isn't in its lowest form. The values here count from the slab as it was prepared, unless they say otherwise."], "doubts": ["This is one patch of 1.1 nm² of one glass, whose sites differ from each other and from other patches'."], "binding": {"value": {"quantity": "adsorption energy, which is negative where it binds. With its sign turned it's the barrier to desorption, if none lies in the way of adsorption", "eV": {"r²SCAN+rVV10": -1.47, "HSE06-D3(BJ)": -1.45, "optB88-vdW": -1.43, "rev-vdW-DF2": -1.33, "ωB97M-V": -1.41, "r²SCAN+rVV10 in VASP": -1.49}, "agreement": "The slab's 5 methods with dispersion agree on the sign, and span 0.14 eV, or 10% of r²SCAN+rVV10's value."}, "relaxed_poses_above_the_lowest_in_r²SCAN+rVV10_eV": "0.00 (it reacted), 0.24 (it reacted), 0.50 (it reacted), 0.59 (it reacted), 0.77, 0.80, 0.82. These are the relaxations' own energies, before any search for a lower magnetic state.", "held_by": "1 bond between its O and the face's Al and 1 hydrogen bond between its H and the face's O", "shortest_distances_Å": {"its O to the face's Al": 1.93, "its H to the face's O": 1.39}, "its_most_stretched_bond": "O–H, by 11%", "states": {"the surface alone": {"bonded_neighbours_Å": {"O71": "H102 0.98, Al89 1.85, Al88 1.87", "Al89": "O90 1.82, O81 1.85, O71 1.85, O56 1.88, O78 1.93"}, "bader_charges_e": {"O71": -1.51, "Al89": 2.59}, "gap_eV": {"r²SCAN+rVV10": 4.59, "HSE06-D3(BJ)": 5.68}, "band_edges_from_the_vacuum_eV": {"r²SCAN+rVV10": {"highest_filled": -6.72, "lowest_empty": -2.14}, "HSE06-D3(BJ)": {"highest_filled": -7.6, "lowest_empty": -1.92}}, "dipole_e_Å": -0.24}, "the free molecule": {"bonded_neighbours_Å": {"S113": "O114 1.42, O115 1.43, O116 1.61, C112 1.77", "O114": "S113 1.42", "H120": "O116 0.97"}, "bader_charges_e": {"S113": 3.29, "O114": -1.37, "H120": 0.62}, "homo_lumo_gap_eV": {"r²SCAN+rVV10": 7.47, "HSE06-D3(BJ)": 8.05}}, "the bound molecule": {"bonded_neighbours_Å": {"O71": "H102 1.00, Al88 1.88, Al89 1.96", "Al89": "O90 1.82, O81 1.86, O114 1.93, O78 1.94, O71 1.96, O56 2.15", "S113": "O115 1.42, O114 1.48, O116 1.53, C112 1.75", "O114": "S113 1.48, Al89 1.93", "H120": "O116 1.08"}, "bader_charges_e": {"O71": -1.48, "Al89": 2.61, "S113": 3.3, "O114": -1.48, "H120": 0.66, "sum over the atoms from the gas": -0.1}, "gap_eV": {"r²SCAN+rVV10": 4.63, "HSE06-D3(BJ)": 5.7}, "dipole_e_Å": -0.21}}, "vibrations": {"method": "r²SCAN+rVV10, harmonic, with imaginary wavenumbers written as negative", "moving_atoms": "CH6O5S", "zero_point_energy_less_the_reactants_eV": 0.01, "wavenumbers_per_cm": [3897, 3155, 3121, 3007, 3002, 1950, 1467, 1451, 1440, 1361, 1357, 1337, 1101, 1079, 1008, 986, 976, 933, 768, 696, 617, 561, 529, 509, 490, 410, 394, 338, 325, 292, 263, 224, 186, 165, 154, 118, 80, 59, 45]}, "positions_Å": "O56 8.61 5.94 13.54; O71 8.96 6.84 15.97; O78 6.50 7.13 14.86; O81 6.02 4.68 14.89; Al88 9.97 7.01 14.39; Al89 7.56 5.59 15.38; O90 8.66 4.14 15.40; H102 8.66 7.75 16.26; C112 7.86 3.97 19.19; S113 7.76 5.59 18.52; O114 7.03 5.50 17.24; O115 7.17 6.48 19.47; O116 9.22 5.93 18.22; H117 8.46 3.34 18.53; H118 6.84 3.61 19.31; H119 8.34 4.06 20.16; H120 9.27 6.30 17.21"}, "reactions": [{"sort": "condensation of its O–H with the face's O–H group", "equation": "OH* + MeSO₃H → O₃SMe* + H₂O (path 1 of 2)", "reacting_bonds": {"where_the_path's_search_began": "in place of an OH bonded to one Al", "bonds_to_form": ["H120–O106", "Al75–O116"], "bonds_to_break": ["O116–H120"], "bonds_free_to_break_or_stay": ["Al75–O106"]}, "outcome": "One saddle was found on the path. At the path's start a proton had already moved. Driven back in DFT, that met no clear barrier.", "doubts": ["Some of these results are doubtful; see the notes after them."], "values": [{"quantity": "barrier, from the bound molecule to the highest saddle", "eV": {"r²SCAN+rVV10": 0.08, "HSE06-D3(BJ)": 0.08, "optB88-vdW": 0.13, "rev-vdW-DF2": 0.17, "ωB97M-V": -0.05, "r²SCAN+rVV10 in VASP": 0.08}, "agreement": "The slab's 5 methods with dispersion disagree on the sign, and span 0.22 eV, about a value near zero."}, {"quantity": "energy of the highest saddle, from the reactants apart", "eV": {"r²SCAN+rVV10": -1.39, "HSE06-D3(BJ)": -1.37, "optB88-vdW": -1.31, "rev-vdW-DF2": -1.16, "ωB97M-V": -1.46, "r²SCAN+rVV10 in VASP": -1.41}, "agreement": "The slab's 5 methods with dispersion agree on the sign, and span 0.30 eV, or 22% of r²SCAN+rVV10's value."}, {"quantity": "largest rise to a saddle on the path itself", "definition": "The energy of the saddle less that of the path's start.", "eV": {"r²SCAN+rVV10": 0.61, "HSE06-D3(BJ)": 0.7, "optB88-vdW": 0.6, "rev-vdW-DF2": 0.62, "ωB97M-V": 0.51, "r²SCAN+rVV10 in VASP": 0.62}, "agreement": "The slab's 5 methods with dispersion span 0.19 eV, or 31% of r²SCAN+rVV10's value."}, {"quantity": "reaction energy with all the products on the surface, from the reactants apart", "eV": {"r²SCAN+rVV10": -2.28, "HSE06-D3(BJ)": -2.26, "optB88-vdW": -2.14, "rev-vdW-DF2": -1.97, "ωB97M-V": -2.38, "r²SCAN+rVV10 in VASP": -2.3}, "agreement": "The slab's 5 methods with dispersion agree on the sign, and span 0.41 eV, or 18% of r²SCAN+rVV10's value."}, {"quantity": "reaction energy with the by-product in the gas, from the reactants apart", "eV": {"r²SCAN+rVV10": -1.38, "HSE06-D3(BJ)": -1.46, "optB88-vdW": -1.31, "rev-vdW-DF2": -1.18, "ωB97M-V": -1.51, "r²SCAN+rVV10 in VASP": -1.39}, "agreement": "The slab's 5 methods with dispersion agree on the sign, and span 0.33 eV, or 24% of r²SCAN+rVV10's value."}, {"quantity": "desorption energy of the by-product, which includes the surface's relaxation afterwards, with no barrier searched for", "eV": {"r²SCAN+rVV10": 0.9, "HSE06-D3(BJ)": 0.8, "optB88-vdW": 0.83, "rev-vdW-DF2": 0.78, "ωB97M-V": 0.87, "r²SCAN+rVV10 in VASP": 0.91}, "agreement": "The slab's 5 methods with dispersion agree on the sign, and span 0.12 eV, or 13% of r²SCAN+rVV10's value."}], "notes": ["In the potential, 5 of the 17 paths that were found reached the product with no saddle."], "states": [{"state": "the path's start", "is": "a minimum", "energy_eV": -2.0, "lengths_Å": {"H120–O106": 1.05, "Al75–O116": 3.84, "O116–H120": 1.4, "Al75–O106": 1.84}, "bonded_neighbours_Å": {"Al75": "O90 1.77, O77 1.83, O106 1.84, O100 1.89, O79 1.92", "O106": "H107 0.96, H120 1.05, Al75 1.84", "O116": "S113 1.48", "H120": "O106 1.05"}, "bader_charges_e": {"Al75": 2.6, "O106": -1.35, "O116": -1.41, "H120": 0.68, "sum over the atoms from the gas": -0.12}, "gap_eV": {"r²SCAN+rVV10": 4.63, "HSE06-D3(BJ)": 5.69}, "dipole_e_Å": -0.14, "other_bonds_since_the_reactants": "O69–H108 formed, and O79–H108 parted"}, {"state": "the saddle", "is": "a saddle", "energy_eV": -1.39, "lengths_Å": {"H120–O106": 0.96, "Al75–O116": 2.41, "O116–H120": 1.99, "Al75–O106": 1.97}, "angles_deg": {"O116–H120–O106": 102, "Al75–O106–H120": 116, "H120–O116–Al75": 70, "O106–Al75–O116": 65}, "imaginary_wavenumber_per_cm": 95, "bonded_neighbours_Å": {"Al75": "O90 1.82, O77 1.87, O100 1.89, O79 1.92, O106 1.97", "O106": "H120 0.96, H107 0.97, Al75 1.97", "O116": "S113 1.47", "H120": "O106 0.96"}, "bader_charges_e": {"Al75": 2.6, "O106": -1.28, "O116": -1.46, "H120": 0.63}, "gap_eV": {"r²SCAN+rVV10": 4.58, "HSE06-D3(BJ)": 5.63}, "dipole_e_Å": 0.23, "other_bonds_since_the_reactants": "O69–H108 formed, and O79–H108 parted"}, {"state": "the path's end", "is": "a minimum", "energy_eV": -2.28, "lengths_Å": {"H120–O106": 0.97, "Al75–O116": 1.85, "O116–H120": 5.73, "Al75–O106": 4.26}, "bonded_neighbours_Å": {"Al75": "O90 1.78, O77 1.85, O116 1.85, O100 1.90, O79 1.90", "O106": "H107 0.97, H120 0.97, Al89 2.04", "O116": "S113 1.51, Al75 1.85", "H120": "O106 0.97"}, "bader_charges_e": {"Al75": 2.6, "O106": -1.23, "O116": -1.5, "H120": 0.62}, "gap_eV": {"r²SCAN+rVV10": 4.6, "HSE06-D3(BJ)": 5.62}, "dipole_e_Å": 0.26, "other_bonds_since_the_reactants": "O69–H108 and Al89–O106 formed, and O79–H108 parted"}, {"state": "the surface after the step", "is": "a minimum", "lengths_Å": {"Al75–O116": 1.84}, "bonded_neighbours_Å": {"Al75": "O90 1.78, O77 1.84, O116 1.84, O100 1.90, O79 1.91", "O116": "S113 1.51, Al75 1.84"}, "bader_charges_e": {"Al75": 2.6, "O116": -1.5}, "gap_eV": {"r²SCAN+rVV10": 4.62, "HSE06-D3(BJ)": 5.68}, "band_edges_from_the_vacuum_eV": {"r²SCAN+rVV10": {"highest_filled": -6.41, "lowest_empty": -1.79}, "HSE06-D3(BJ)": {"highest_filled": -7.25, "lowest_empty": -1.58}}, "dipole_e_Å": -0.02, "other_bonds_since_the_reactants": "O69–H108 formed, and O79–H108 parted"}, {"state": "the leaving gas", "is": "a molecule of H₂O", "lengths_Å": {"H120–O106": 0.96}, "bonded_neighbours_Å": {"O106": "H120 0.96, H107 0.96", "H120": "O106 0.96"}, "bader_charges_e": {"O106": -1.13, "H120": 0.57}, "homo_lumo_gap_eV": {"r²SCAN+rVV10": 7.22, "HSE06-D3(BJ)": 7.97}}], "vibrations_at_its_top": {"method": "r²SCAN+rVV10, harmonic, with imaginary wavenumbers written as negative", "moving_atoms": "CH9AlO7S", "zero_point_energy_less_the_reactants_eV": 0.12, "wavenumbers_per_cm": [3800, 3666, 3592, 3373, 3290, 3155, 3138, 3033, 2663, 1514, 1465, 1446, 1346, 1331, 1223, 1187, 1154, 1117, 1059, 990, 979, 977, 932, 806, 783, 768, 713, 703, 671, 648, 583, 576, 556, 544, 537, 519, 505, 480, 467, 453, 423, 398, 374, 350, 337, 329, 286, 282, 264, 219, 157, 138, 112, 96, 82, 69, -88]}, "positions_Å": {"the saddle": "Al75 9.19 2.52 15.80; O77 9.31 0.86 14.95; O79 10.55 2.88 14.50; O90 8.55 4.14 15.27; O100 7.66 1.63 16.46; O106 9.71 3.67 17.33; H107 9.80 4.58 17.02; C112 12.66 0.53 18.57; S113 11.50 0.43 17.25; O114 12.22 0.83 16.04; O115 11.01 -0.94 17.26; O116 10.42 1.40 17.54; H117 13.08 1.54 18.61; H118 13.44 -0.21 18.34; H119 12.16 0.28 19.50; H120 10.45 3.36 17.86", "the surface after the step": "Al75 9.13 2.49 15.62; O77 9.32 0.82 14.86; O79 10.51 2.89 14.35; O90 8.64 4.18 15.39; O100 7.58 1.61 16.27; C112 12.36 1.97 18.47; S113 11.29 1.26 17.26; O114 12.06 1.13 16.03; O115 10.76 0.03 17.80; O116 10.22 2.32 17.10; H117 12.75 2.90 18.07; H118 13.15 1.25 18.64; H119 11.78 2.14 19.37"}, "notes_on_the_results": {"doubts": ["By the path's start, O79–H108 parted too. The energies include that."]}}, {"sort": "scission of its O–H bond", "equation": "MeSO₃H → O₃SMe* + H*, by O–H scission", "reacting_bonds": {"where_the_path's_search_began": "with the molecule's H brought to an O atom bonded to three Al, and its O to an Al atom bonded to five O, across the bond between those", "bonds_to_form": ["H120–O81", "O115–Al89"], "bonds_to_break": ["O116–H120"], "bonds_free_to_break_or_stay": ["O81–Al89"]}, "outcome": "No barrier was found along this path. DFT followed it downhill to the reacted state. It starts 0.33 eV below the reactants apart, with the gas's nearest atom 2.5 Å from one of the surface's.", "values": [{"quantity": "reaction energy with all the products on the surface, from the reactants apart", "eV": {"r²SCAN+rVV10": -1.65, "HSE06-D3(BJ)": -1.68, "optB88-vdW": -1.63, "rev-vdW-DF2": -1.49, "ωB97M-V": -1.65, "r²SCAN+rVV10 in VASP": -1.67}, "agreement": "The slab's 5 methods with dispersion agree on the sign, and span 0.19 eV, or 12% of r²SCAN+rVV10's value."}], "states": [{"state": "the path's end", "is": "a minimum", "energy_eV": -1.65, "lengths_Å": {"H120–O81": 1.03, "O115–Al89": 1.84, "O116–H120": 1.52, "O81–Al89": 2.23}, "bonded_neighbours_Å": {"O81": "H120 1.03, Al65 1.84, Al62 1.84, Al89 2.23", "Al89": "O90 1.81, O71 1.81, O115 1.84, O78 1.91, O56 2.19, O81 2.23", "O115": "S113 1.51, Al89 1.84", "O116": "S113 1.48", "H120": "O81 1.03"}, "bader_charges_e": {"O81": -1.59, "Al89": 2.61, "O115": -1.5, "O116": -1.4, "H120": 0.66, "sum over the atoms from the gas": -0.18}, "gap_eV": {"r²SCAN+rVV10": 4.53, "HSE06-D3(BJ)": 5.65}, "dipole_e_Å": -0.43}]}, {"sort": "condensation of its O–H with the face's O–H group", "equation": "OH* + MeSO₃H → O₃SMe* + H₂O (path 2 of 2)", "reacting_bonds": {"where_the_path's_search_began": "at an Al atom bonded to five O, beside an OH bonded to one Al, with the acid's other oxygen binding", "bonds_to_form": ["H120–O103", "Al89–O114"], "bonds_to_break": ["O116–H120"], "bonds_free_to_break_or_stay": ["Al84–O103"]}, "outcome": "No barrier was found along this path. DFT followed it downhill to the reacted state. It starts 0.30 eV below the reactants apart, with the gas's nearest atom 2.5 Å from one of the surface's.", "values": [{"quantity": "reaction energy with all the products on the surface, from the reactants apart", "eV": {"r²SCAN+rVV10": -1.77, "HSE06-D3(BJ)": -1.78, "optB88-vdW": -1.61, "rev-vdW-DF2": -1.49, "ωB97M-V": -1.81, "r²SCAN+rVV10 in VASP": -1.78}, "agreement": "The slab's 5 methods with dispersion agree on the sign, and span 0.32 eV, or 18% of r²SCAN+rVV10's value."}, {"quantity": "reaction energy with the by-product in the gas, from the reactants apart", "eV": {"r²SCAN+rVV10": -0.35, "HSE06-D3(BJ)": -0.49, "optB88-vdW": -0.23, "rev-vdW-DF2": -0.17, "ωB97M-V": -0.41, "r²SCAN+rVV10 in VASP": -0.35}, "agreement": "The slab's 5 methods with dispersion agree on the sign, and span 0.32 eV, or 91% of r²SCAN+rVV10's value."}, {"quantity": "desorption energy of the by-product, which includes the surface's relaxation afterwards, with no barrier searched for", "eV": {"r²SCAN+rVV10": 1.42, "HSE06-D3(BJ)": 1.29, "optB88-vdW": 1.38, "rev-vdW-DF2": 1.31, "ωB97M-V": 1.39, "r²SCAN+rVV10 in VASP": 1.43}, "agreement": "The slab's 5 methods with dispersion agree on the sign, and span 0.13 eV, or 9% of r²SCAN+rVV10's value."}], "states": [{"state": "the path's end", "is": "a minimum", "energy_eV": -1.77, "lengths_Å": {"H120–O103": 0.99, "Al89–O114": 1.89, "O116–H120": 1.67, "Al84–O103": 1.88}, "bonded_neighbours_Å": {"Al84": "O77 1.74, O87 1.81, O103 1.88, O100 1.90, O70 1.99", "Al89": "O90 1.83, O71 1.88, O81 1.88, O114 1.89, O78 1.95, O56 2.23", "O103": "H104 0.98, H120 0.99, Al84 1.88", "O114": "S113 1.50, Al89 1.89", "O116": "S113 1.47", "H120": "O103 0.99"}, "bader_charges_e": {"Al84": 2.6, "Al89": 2.61, "O103": -1.36, "O114": -1.49, "O116": -1.42, "H120": 0.68}, "gap_eV": {"r²SCAN+rVV10": 4.56, "HSE06-D3(BJ)": 5.63}, "dipole_e_Å": 0.16, "other_bonds_since_the_reactants": "O70–Al84 formed, and O70–Al88 parted"}, {"state": "the surface after the step", "is": "a minimum", "lengths_Å": {"Al89–O114": 1.84}, "bonded_neighbours_Å": {"Al84": "O77 1.76, O87 1.82, O100 1.90, O74 1.93, O70 1.96", "Al89": "O90 1.83, O114 1.84, O71 1.89, O81 1.89, O78 1.96, O56 2.32", "O114": "S113 1.51, Al89 1.84", "O116": "S113 1.46"}, "bader_charges_e": {"Al84": 2.59, "Al89": 2.61, "O114": -1.5, "O116": -1.41}, "gap_eV": {"r²SCAN+rVV10": 4.46, "HSE06-D3(BJ)": 5.54}, "band_edges_from_the_vacuum_eV": {"r²SCAN+rVV10": {"highest_filled": -6.92, "lowest_empty": -2.46}, "HSE06-D3(BJ)": {"highest_filled": -7.79, "lowest_empty": -2.25}}, "dipole_e_Å": -0.46, "other_bonds_since_the_reactants": "O70–Al84 and O74–Al84 formed, and O56–Al89, O70–Al88 and O74–Al83 parted"}]}], "rates": {"about": "Rates are by transition-state theory, from each named method's energies on r²SCAN+rVV10's structures, with a value for each temperature. The spread is the range of the methods' logarithms. rev-vdW-DF2 and optB88-vdW are close kin, so their agreement shows little. Gases are ideal, with their translation, rigid rotation, symmetry number and spin. Calculated vibrations are r²SCAN+rVV10's harmonic ones, of the whole molecule and of the surface's light atoms that it engages. A small imaginary one counts as real, and any under 50 cm⁻¹ is raised to that. Estimated vibrations come from a rule of ours, which turns a gas's rigid motions into soft vibrations and is fitted to calculated ones, so their prefactors are only typical ones. On 919 calculated states, most of them outside that fit, it misses the free energy's thermal part by 12% on average (about 13-fold in a rate at 280 °C), and by far more with bulky ligands, so it's shifted to match a like calculated state where there is one. Every site is taken to cover 0.2 nm², to match the calculated one, to ignore its neighbours and to trap each molecule that strikes it while it's empty. Desorption follows from that by detailed balance. “At once” marks a constant over kT/h, about 10¹³ s⁻¹, where this theory fails and no spread is given. A reaction's rate is how fast an unreacted site is converted for good, if that were its only reaction. A product can fall back until its by-product leaves, or until a further step uses it up, which is assumed to take a second. Only the time that a site spends unreacted is counted, so a rate can exceed that step's. A reaction with no barrier, whose product lies below the bound molecule, is taken straight from the gas, with no wait as that molecule, so its rate is an upper limit. The rate includes the wait for a molecule, so it can't exceed the collisions, and methods that all reach that limit may still differ on the barrier. Tunnelling, other conformers and a weakly bound molecule's free gliding are left out, so the spread isn't the whole error. These are single steps on an ideal face, and not rates of growth.", "celsius": [150, 250, 350, 450], "gas_pressure_Pa": 10, "log10_collisions_with_a_site_per_second": [4.4, 4.4, 4.3, 4.3], "the_whole_molecule": {"vibrations": "calculated", "entropy_of_adsorption_J_per_mol_K_at_250_C_and_1_bar": -198, "desorption": {"log10_prefactor_per_second_at_250_C": 18.5, "log10_rate_constant_per_second": {"r²SCAN+rVV10": [1.4, 4.7, 6.9, 8.5], "rev-vdW-DF2": [3.1, 6.1, 8.0, 9.5], "optB88-vdW": [1.9, 5.1, 7.2, 8.7], "HSE06-D3(BJ)": [1.6, 4.9, 7.1, 8.6], "ωB97M-V": [2.1, 5.3, 7.4, 8.9], "spread": [1.7, 1.4, 1.1, 1.0]}}, "log10_share_of_sites_taken_if_it_did_not_react": {"r²SCAN+rVV10": [0.0, -0.5, -2.6, -4.2], "rev-vdW-DF2": [0.0, -1.7, -3.7, -5.2], "optB88-vdW": [0.0, -0.8, -2.9, -4.4], "HSE06-D3(BJ)": [0.0, -0.6, -2.7, -4.3], "ωB97M-V": [0.0, -1.0, -3.1, -4.6], "spread": [0.0, 1.2, 1.1, 1.0]}}, "reactions": [{"equation": "OH* + MeSO₃H → O₃SMe* + H₂O (path 1 of 2)", "vibrations": "calculated and estimated", "over_its_transition_state_from_the_bound_molecule": {"log10_prefactor_per_second_at_250_C": 11.9, "log10_rate_constant_per_second": {"r²SCAN+rVV10": [9.8, 10.2, 10.5, 10.7], "rev-vdW-DF2": [8.6, 9.2, 9.7, 10.0], "optB88-vdW": [9.1, 9.7, 10.0, 10.3], "HSE06-D3(BJ)": [9.7, 10.1, 10.4, 10.6], "ωB97M-V": [11.3, 11.4, 11.5, 11.5], "spread": [2.7, 2.2, 1.8, 1.5]}}, "log10_reverse_rate_constant_per_second": {"r²SCAN+rVV10": [2.1, 5.6, 6.7], "rev-vdW-DF2": [3.0, 4.9, 6.2, 7.2], "optB88-vdW": [2.7, 4.7, 6.0, 7.0], "HSE06-D3(BJ)": [2.0, 5.6, 6.7], "ωB97M-V": [1.7, 3.9, 5.4, 6.5]}, "desorption_of_its_by_product": {"log10_prefactor_per_second_at_250_C": 17.7, "log10_rate_constant_per_second": {"r²SCAN+rVV10": [8.3, 10.1, 11.3, 12.2], "rev-vdW-DF2": [9.7, 11.2, 12.3, 13.0], "optB88-vdW": [9.1, 10.8, 11.9, 12.7], "HSE06-D3(BJ)": [9.5, 11.1, 12.1, 12.9], "ωB97M-V": [8.7, 10.4, 11.6, 12.4], "spread": [1.4, 1.1, 1.0, 0.8]}}, "log10_chance_that_a_colliding_molecule_reacts_before_it_leaves": {"r²SCAN+rVV10": [0.0, 0.0, 0.0, 0.0], "rev-vdW-DF2": [0.0, 0.0, 0.0, -0.1], "optB88-vdW": [0.0, 0.0, 0.0, 0.0], "HSE06-D3(BJ)": [0.0, 0.0, 0.0, 0.0], "ωB97M-V": [0.0, 0.0, 0.0, 0.0], "spread": [0.0, 0.0, 0.0, 0.1]}}, {"equation": "MeSO₃H → O₃SMe* + H*, by O–H scission", "note": "No barrier was found on the path to its product. By r²SCAN+rVV10 at 250 °C its product mostly falls back, so its rate rests on the assumed further step, and would be higher if that is quicker.", "vibrations": "calculated", "log10_rate_per_site_per_second_if_it_were_the_only_reaction": {"r²SCAN+rVV10": [0.9, -1.6, -3.4], "rev-vdW-DF2": [2.6, -0.7, -2.9, -4.5], "optB88-vdW": [4.0, 0.6, -1.8, -3.6], "HSE06-D3(BJ)": [1.2, -1.4, -3.2], "ωB97M-V": [0.9, -1.6, -3.4]}}, {"equation": "OH* + MeSO₃H → O₃SMe* + H₂O (path 2 of 2)", "note": "No barrier was found on the path to its product, so its rate is an upper limit.", "vibrations": "calculated and estimated", "log10_rate_per_site_per_second_if_it_were_the_only_reaction": {"rev-vdW-DF2": [4.0, 3.7, 3.5], "optB88-vdW": [4.0, 3.8]}}]}, "run_times": ["relaxations with a learned potential, and not DFT, 2 runs (120 atoms): 2 to 54 s each on one shared H100.", "anneals by molecular dynamics, and relaxations with a learned potential, and not DFT, 4 runs (117 to 120 atoms): 23 to 71 s each on one shared H100.", "search for poses with the learned potential PET-MAD-S 1.6.0 and D3 (120 atoms): 1,143 s on 16 vCPUs (Intel Xeon).", "r²SCAN+rVV10 relaxation in our DFT code, with the learned potential PET-MAD choosing the steps, 14 runs (111 to 120 atoms): 33 to 135 s each on 16 vCPUs (AMD EPYC, Intel Xeon).", "r²SCAN+rVV10 single point in our DFT code, with a search for lower electronic states, 15 runs (111 to 120 atoms): 37 to 75 s each on 16 vCPUs (AMD EPYC).", "r²SCAN+rVV10 relaxation of a molecule in our DFT code, with the learned potential PET-MAD choosing the steps, 3 runs (3 to 9 atoms): 20 to 23 s each on 8 vCPUs (AMD EPYC).", "r²SCAN+rVV10 single point of a molecule in our DFT code, with a search for lower electronic states, 3 runs (3 to 9 atoms): 19 to 21 s each on 8 vCPUs (AMD EPYC).", "search for the step's paths with the learned potential PET-MAD and D3(BJ), 2 runs (120 atoms): 6,106 to 6,719 s each on 16 vCPUs (AMD EPYC).", "first guesses at the step's saddles with the learned potential PET-MAD and D3(BJ), 2 runs (120 atoms): 398 to 521 s each on 16 vCPUs (AMD EPYC).", "searches for saddles and their ends with a learned potential, and not DFT, 6 runs (120 atoms): 12 to 228 s each on one shared H100.", "checks of the proposed structures with the learned potential PET-MAD and D3(BJ), 2 runs (120 atoms): 330 to 353 s each on 8 vCPUs (AMD EPYC).", "r²SCAN+rVV10 search for saddles and their ends in our DFT code, with the learned potential PET-MAD choosing the steps, 4 runs (120 atoms): 238 to 848 s each on 16 vCPUs (AMD EPYC, Intel Xeon).", "rev-vdW-DF2 single point of a molecule in our DFT code, with a search for lower electronic states, 3 runs (3 to 9 atoms): 19 to 22 s each on 8 vCPUs (AMD EPYC, Intel Xeon).", "optB88-vdW single point of a molecule in our DFT code, with a search for lower electronic states, 3 runs (3 to 9 atoms): 12 to 19 s each on 8 vCPUs (AMD EPYC, Intel Xeon).", "HSE06-D3(BJ) single point of a molecule in our DFT code, with a search for lower electronic states, 3 runs (3 to 9 atoms): 13 to 26 s each on 8 vCPUs (AMD EPYC, Intel Xeon).", "ωB97M-V single point of a molecule in our DFT code, with a search for lower electronic states, 3 runs (3 to 9 atoms): 36 to 60 s each on 8 vCPUs (AMD EPYC, Intel Xeon).", "rev-vdW-DF2 single point in our DFT code, with a search for lower electronic states, 3 runs (111 to 120 atoms): 30 to 58 s each on 16 vCPUs (AMD EPYC).", "optB88-vdW single point in our DFT code, with a search for lower electronic states, 3 runs (111 to 120 atoms): 39 to 74 s each on 16 vCPUs (AMD EPYC).", "HSE06-D3(BJ) single point in our DFT code, with a search for lower electronic states, 3 runs (111 to 120 atoms): 14 to 19 s each on one H200.", "ωB97M-V single point in our DFT code, with a search for lower electronic states, 2 runs (111 to 120 atoms): 23 s each on one H200.", "ωB97M-V single point in our DFT code, with a search for lower electronic states (120 atoms): 26 s on one H100.", "rev-vdW-DF2 single points on 2 structures in our DFT code, with a search for lower electronic states (120 atoms): 82 s on 16 vCPUs (AMD EPYC).", "optB88-vdW single points on 2 structures in our DFT code, with a search for lower electronic states (120 atoms): 110 s on 16 vCPUs (AMD EPYC).", "HSE06-D3(BJ) single points on 2 structures in our DFT code, with a search for lower electronic states (120 atoms): 37 s on one H200.", "ωB97M-V single points on 2 structures in our DFT code, with a search for lower electronic states (120 atoms): 48 s on one H200.", "rev-vdW-DF2 single points on 4 structures in our DFT code, with a search for lower electronic states (120 atoms): 209 s on 16 vCPUs (AMD EPYC).", "optB88-vdW single points on 4 structures in our DFT code, with a search for lower electronic states (120 atoms): 178 s on 16 vCPUs (AMD EPYC).", "HSE06-D3(BJ) single points on 4 structures in our DFT code, with a search for lower electronic states (120 atoms): 59 s on one H200.", "ωB97M-V single points on 4 structures in our DFT code, with a search for lower electronic states (120 atoms): 101 s on one H200.", "r²SCAN+rVV10 force constants by finite differences in our DFT code, 7 runs (111 to 120 atoms): 148 to 909 s each on 16 vCPUs (AMD EPYC).", "r²SCAN+rVV10 force constants by finite differences in our DFT code (9 atoms): 201 s on 8 vCPUs (AMD EPYC)."]}